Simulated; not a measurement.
{"formula": "BN", "space_group": "P6_3/mmc", "property": "Seebeck coefficient against doping and temperature", "of": {"carriers": "electrons"}, "method": {"name": "Boltzmann equation at a constant relaxation time, on HSE06's bands with spin–orbit coupling, as our own script fitted them to its levels and r²SCAN's", "program": "The DFT code and BoltzTraP2 26.3.1"}, "notes": ["BoltzTraP2 interpolated the bands from 276 k-points that symmetry leaves distinct, and misses further points near the edges by about 1 meV.", "Each mass is that of one parabolic band with as many electrons and the same conductivity or Seebeck coefficient.", "The values without an axis are for grains of all orientations side by side.", "While one sign of carrier conducts, the coefficient depends on how the relaxation time changes with energy, and not on its length. The second set of values has scattering in proportion to the density of states, which in doped crystals missed measurements by more, nearly always falling short, and sometimes had the wrong sign.", "Doping only moves the Fermi level in the static crystal's bands, which is crude at 10²¹ per cm³. Phonon drag and polarons are left out, and whether the crystal can be so doped or so heated isn't calculated.", "The remaining notes are on the crystal's structure and ground state.", "The gap in r²SCAN+rVV10 is typically 20 to 30% too narrow, by our tests."], "caution": "Some of these results are doubtful; see the notes after them.", "values": {"net_doping_per_cm3": [1e+18, 1e+19, 1e+20, 1e+21], "seebeck_coefficient_microvolt_per_K": {"300 K": [-554, -357, -171, -49], "600 K": [-645, -447, -254, -94], "900 K": [-700, -502, -306, -132]}, "seebeck_coefficient_with_scattering_by_density_of_states_microvolt_per_K": {"300 K": [-504, -308, -132, -30], "600 K": [-596, -398, -208, -60], "900 K": [-648, -450, -255, -88]}, "seebeck_coefficient_by_axis_microvolt_per_K": {"a": {"300 K": [-554, -357, -171, -49], "600 K": [-645, -447, -254, -94], "900 K": [-699, -501, -306, -131]}, "c": {"300 K": [-554, -357, -172, -50], "600 K": [-646, -448, -255, -95], "900 K": [-701, -503, -307, -133]}}, "conductivity_over_relaxation_time_1e18_per_ohm_m_s": {"300 K": [0.057, 0.57, 5.7, 54], "600 K": [0.056, 0.56, 5.6, 54], "900 K": [0.055, 0.55, 5.4, 53]}, "conductivity_over_relaxation_time_by_axis_1e18_per_ohm_m_s": {"a": {"300 K": [0.068, 0.68, 6.8, 64], "600 K": [0.067, 0.67, 6.6, 64], "900 K": [0.065, 0.65, 6.5, 62]}, "c": {"300 K": [0.035, 0.35, 3.5, 34], "600 K": [0.035, 0.35, 3.5, 34], "900 K": [0.034, 0.34, 3.4, 33]}}, "fermi_level_above_the_conduction_band_bottom_eV": {"300 K": [-0.1, -0.04, 0.04, 0.22], "600 K": [-0.26, -0.14, -0.01, 0.21], "900 K": [-0.44, -0.26, -0.07, 0.19]}, "conductivity_mass_in_electron_masses": {"300 K": [0.49, 0.49, 0.5, 0.52], "600 K": [0.5, 0.5, 0.51, 0.53], "900 K": [0.52, 0.52, 0.52, 0.54]}, "seebeck_mass_in_electron_masses": {"300 K": [1.6, 1.6, 1.6, 1.7], "600 K": [1.6, 1.6, 1.6, 1.7], "900 K": [1.6, 1.6, 1.7, 1.7]}, "highest_power_factor_over_relaxation_time_1e10_W_per_m_K2_s": {"300 K": 17, "600 K": 50, "900 K": 91}, "doping_at_that_power_factor_per_cm3": {"300 K": 2e+20, "600 K": 5e+20, "900 K": 1e+21}, "seebeck_coefficient_at_that_power_factor_microvolt_per_K": {"300 K": -129, "600 K": -129, "900 K": -132}, "gap_of_these_bands_eV": 4.77}, "structure": {"cell": {"a": 2.499, "c": 7.006}, "sites": [["B", "2c", "1/3", "2/3", 0.25], ["N", "2b", 0, 0, 0.25]], "relaxed_in": "r²SCAN+rVV10", "starting_structure": "a calculated one from the Materials Project"}, "ground_state": {"method": "r²SCAN+rVV10", "program": "dft", "energy_above_hull_meV_per_atom": 14, "magnetic_order": "none"}, "notes_on_the_results": {"notes": ["The bands are r²SCAN's, corrected by a fit to HSE06's own levels at 68 k-points. Near the edges the fit misses a point that is left out of it by about 1 meV, on average.", "The bands have a gap of 4.77 eV, against a gap of 4.02 eV in r²SCAN with spin–orbit coupling.", "Within 0.3 eV of their bottom, the conduction bands have minima at M (3 valleys). Valleys with a barrier of under 15 meV between them count as one.", "The highest power factor is sought among the dopings of 10¹⁷ to 10²¹ per cm³ that give the coefficient the carriers' own sign, and leave the Fermi level within 0.5 eV of the gap. At 900 K it is still rising at one of those limits.", "The remaining notes are on the crystal's structure and ground state.", "The crystal lies 14 meV per atom above another structure of this formula, a measured one (COD 9008997) in space group P6_3/mmc too but with its atoms arranged differently."], "on_the_method": {"known_error": "In our only tests with gaps over 1 eV in r²SCAN, on three oxides and TiCoSb, whose gaps reach 2.2 eV, it fell short of all 14 measured coefficients, typically by a third."}}, "run_times": {"this_property": ["r²SCAN single point, 2 runs (4 atoms): 4 s (324 k-points) and 4 s (1,350 k-points) on 4 vCPUs (AMD EPYC).", "r²SCAN single point with band energies, 3 runs (4 atoms, 324 k-points): from 4 s (bands at 154 k-points) to 4 s (bands at 14 k-points) on 4 vCPUs (AMD EPYC), summing to 12 s.", "r²SCAN+SOC single point with band energies, 4 runs (4 atoms, 324 k-points): from 5 s (bands at 20 k-points) to 9 s (bands at 134 k-points) on 4 vCPUs (AMD EPYC), summing to 30 s.", "Gaussian-process model of a hybrid's correction to the bands, 3 runs: 1 to 2 s each on 4 vCPUs (AMD EPYC), summing to 5 s.", "HSE06+SOC single point with band energies, 2 runs (4 atoms, 192 k-points, light settings): 12 s (bands at 20 k-points) and 13 s (bands at 28 k-points) on 16 vCPUs (AMD EPYC).", "BoltzTraP2, band interpolation and Boltzmann transport (4 atoms, 4 bands, 276 irreducible k-points): 13 s on 4 vCPUs (AMD EPYC).", "BoltzTraP2, band interpolation and search for valleys (4 atoms, 4 bands, 276 irreducible k-points): 8 s on 4 vCPUs (AMD EPYC).", "Together these used 12 vCPU-minutes."]}}